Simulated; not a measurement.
{"formula": "Na2Li(NH2)3", "space_group": "P4_2/m", "property": "refractive index and optical absorption", "method": {"name": "r²SCAN by independent particles, moved to HSE06's gap, without excitons, local fields, phonons or spin–orbit coupling", "program": "dft", "known_error": "In our tests on 54 crystals with direct gaps over 1.2 eV, it missed the refractive index measured below the gap by 3% on average, while Abbe numbers were about a quarter too high, and absorption near the edge was often only half the measured."}, "notes": ["The onsets share the error of HSE06's gap. In our tests on 150 semiconductors to which it gave 1 to 4 eV, HSE06 missed the measured gap by 0.3 eV on average, and was up to about 1 eV too narrow in ionic ones.", "The remaining notes are on the crystal's structure and ground state.", "The gap in r²SCAN is typically 20 to 30% too narrow, by our tests."], "structure": {"cell": {"a": 6.2, "c": 10.866}, "sites": [["Na", "2a", 0, 0, 0], ["Na", "2f", 0.5, 0.5, 0.25], ["Na", "4i", 0, 0.5, 0.1425], ["Li", "4j", 0.3578, 0.3473, 0], ["N", "4j", 0.2742, 0.6607, 0], ["N", "8k", 0.2015, 0.7236, 0.3389], ["H", "8k", 0.0557, 0.6554, 0.3586], ["H", "8k", 0.1652, 0.1627, 0.2266], ["H", "8k", 0.2432, 0.3082, 0.4263]], "relaxed_in": "r²SCAN", "starting_structure": "a calculated one from the Materials Project"}, "values": {"refractive_index_at_long_wavelengths": 1.61, "electronic_permittivity": 2.59, "refractive_index_at_589_nm": 1.64, "refractive_index_at_589_nm_by_polarisation": {"across c": 1.64, "along c": 1.62}, "birefringence_at_long_wavelengths": 0.014, "birefringence_at_589_nm": 0.018, "abbe_number": 34, "onset_of_direct_absorption_at_1_per_μm_eV": 4.19, "onset_above_band_gap_eV": 0.2, "onset_of_direct_absorption_at_10_per_μm_eV": 5.33, "direct_absorption_at_589_nm_per_μm": 0, "efficiency_of_an_ideal_solar_cell_0.5_μm_thick_by_direct_absorption_percent": 0.0}, "ground_state": {"method": "r²SCAN", "program": "dft", "energy_above_hull_meV_per_atom": 0, "magnetic_order": "none"}, "notes_on_the_results": {"notes": ["Every transition is moved up by 0.89 eV, which makes the least direct gap 4.08 eV, as in HSE06. The band gap in HSE06 is 3.99 eV, and without phonons nothing is absorbed between the two.", "The transition across r²SCAN's least direct gap, at Γ, is forbidden or nearly so: its Kane energy 2|p|²/m is under 0.01 eV. The first transition at that point whose mean Kane energy is 1 eV or more lies 0.08 eV higher.", "Some polarisation reaches 1 per μm at 4.17 eV, and at 4.39 eV all of them do, a spread of 0.22 eV. By axis, it is first reached at 4.17 eV across c and 4.39 eV along c.", "Up to 11 eV, the mean ε₂, smoothed, has peaks of 0.70 at 5.5 eV and 2.2 at 8.4 eV."]}, "run_times": {"this_property": ["HSE06 single point with band energies (48 atoms, 18 k-points, bands at 4 k-points): 29 s on 16 vCPUs (AMD EPYC).", "r²SCAN single point with independent-particle optics, 2 runs (48 atoms, 75 k-points): 9 s (1 k-point for the optics, 65 empty bands) and 1.9 min (108 empty bands) on 16 vCPUs (AMD EPYC).", "Together these used 41 vCPU-minutes."]}}